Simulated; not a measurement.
{"formula": "NaV2Br8", "space_group": "C2/m", "property": "magnetic ground state among collinear orders", "method": {"name": "r²SCAN+U+rVV10 (U = 1 eV on V)", "program": "dft", "known_error": "On oxides and halides with a U in our tests, it told rightly whether a magnet has a net moment or is an antiferromagnet in 158 of 184, missed measured ordered moments by 0.3 μB on average, and gave an order to 10 of 11 that really have none. Its competing phases and elements may have used any of our builds. Put on one zero, their energies agreed within 0.13 meV per atom in nine of ten, but about one magnetic run in fifty ended in another state."}, "notes": ["The moments are spins alone, and a site's is that within a sphere whose radius is about 0.4 of its atom's shortest bond.", "A label such as Br1 counts that element's sites, in the structure's order.", "The polarisation is averaged over about 0.1 eV."], "caution": "Some of these results are doubtful; see the notes after them.", "structure": {"cell": {"a": 14.185, "b": 7.72, "c": 6.583, "beta": 94.1}, "sites": [["Na", "2a", 0, 0, 0], ["V", "4i", 0.1742, 0, 0.6268], ["Br", "4i", 0.1736, 0, 0.2716], ["Br", "4i", 0.3272, 0, 0.7732], ["Br", "8j", 0.0916, 0.2438, 0.7341]], "relaxed_in": "r²SCAN+U+rVV10 (U = 1 eV on V)", "starting_structure": "a calculated one from the Alexandria database"}, "values": {"magnetic_order": "ferromagnetic", "kind_of_order_is_decided_in_this_method": true, "net_moment_μB_per_formula_unit": 3.0, "magnetisation_T": 0.097, "site_moments_μB": {"V": 1.48, "Br1": -0.05, "Br2": -0.06, "Br3": -0.03}, "spin_polarisation_at_fermi_level_percent": 100, "whole_band_gap_of_the_insulating_spin_eV": 3.47, "list_of_orders": [{"order": "parallel spins", "energy_meV_per_magnetic_atom": 0}, {"order": "spins opposed in none of the V–V pairs at 4.78 Å, none at 5.10 Å, all at 6.49 Å and all at 6.58 Å", "energy_meV_per_magnetic_atom": 5.3}, {"order": "spins opposed in none of the V–V pairs at 4.78 Å, all at 5.10 Å, none at 6.49 Å and none at 6.58 Å", "energy_meV_per_magnetic_atom": 10.2}, {"order": "spins opposed in none of the V–V pairs at 4.78 Å, all at 5.10 Å, all at 6.49 Å and all at 6.58 Å", "energy_meV_per_magnetic_atom": 14.1}, {"order": "spins opposed in all of the V–V pairs at 4.78 Å, none at 5.10 Å, none at 6.49 Å and all at 6.58 Å", "energy_meV_per_magnetic_atom": 30}]}, "ground_state": {"method": "r²SCAN+U+rVV10", "program": "dft", "energy_above_hull_meV_per_atom": 109}, "notes_on_the_results": {"notes": ["By their coarse meshes of k-points, the list's energies can be several meV off.", "The crystal's relaxation moved far from the starting structure.", "This is the lowest state found from 18 collinear starts. The list's distances and energies, per V, are from rougher runs with fewer k-points, on the structure relaxed from parallel spins. With the two compared states relaxed and with the full k-points, the best other state lies 5.2 meV per V higher. The list leaves out further states, from +14.9 up.", "The electrons with a U may settle in several states, and this is the lowest that a search found in this cell.", "It is a half-metal, with its gap in the minority spin.", "The crystal comes out as a metal with its U, which suits insulators: a U favours moments, and an order of charges or orbitals that would open a gap can be missed."]}}